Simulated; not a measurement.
{"formula": "CaCu3Ti4O12", "space_group": "Im-3", "property": "infrared spectrum", "method": {"name": "r²SCAN, from the harmonic vibrations at Γ and the Born charges, with those charges from Berry phases, and with the electronic permittivity in HSE06", "program": "dft", "known_error": "In our tests of r²SCAN on 200 measured infrared and Raman lines of 41 crystals, half of the frequencies were within 1.6% and nine in ten within 7%, soft ones worst, but no intensity was compared with a measurement; none of those tests was on a magnet."}, "notes": ["In our tests HSE06's electronic permittivity was 5% below the measured one in MnO, and 7 to 25% below PBEsol+U's in four oxides.", "By symmetry, the optical modes are 2Ag + 2Eg + 4Tg, seen in Raman spectra alone; 11Tu, seen in infrared spectra alone; and 2Au + 2Eu, seen in neither.", "The lines are at their harmonic, transverse frequencies. Stability away from Γ wasn't calculated. Intensities are areas, averaged over directions and for a mole of the formula as it's written. A relative one has the largest as 100, and is null where symmetry forbids the line. Only the main shares of the kinetic energy are given. A line with no motion named may still stretch bonds.", "The remaining notes are on the crystal's structure and ground state.", "r²SCAN can choose the wrong magnetic order, or give one to a crystal that really has none."], "caution": "The crystal's structure or ground state is in some doubt; see the notes after the results.", "structure": {"cell": {"a": 7.387}, "sites": [["Ca", "2a", 0, 0, 0], ["Cu", "6b", 0, 0.5, 0.5], ["Ti", "8c", 0.25, 0.25, 0.25], ["O", "24g", 0, 0.1777, 0.3032]], "relaxed_in": "r²SCAN", "starting_structure": "a measured one from the Crystallography Open Database"}, "values": {"infrared_active_lines": 11, "strongest_line_cm-1": 104, "its_intensity_km_per_mol": 13724, "total_intensity_km_per_mol": 36786, "highest_polar_longitudinal_frequency_cm-1": 784, "lines": [{"frequency_cm-1": 86, "symmetry": "Eu", "relative_intensity": null, "raman_active": false, "kinetic_energy": "Ti 100%"}, {"frequency_cm-1": 104, "symmetry": "Tu", "relative_intensity": 100, "raman_active": false, "kinetic_energy": "Ti 50%, Cu 19%, O 18%", "motion": "stretches Ti–O"}, {"frequency_cm-1": 134, "symmetry": "Tu", "relative_intensity": 0, "raman_active": false, "kinetic_energy": "Cu 63%, Ca 23%"}, {"frequency_cm-1": 139, "symmetry": "Au", "relative_intensity": null, "raman_active": false, "kinetic_energy": "Ti 100%", "motion": "stretches Ti–O"}, {"frequency_cm-1": 151, "symmetry": "Tu", "relative_intensity": 11, "raman_active": false, "kinetic_energy": "Cu 61%, Ti 20%"}, {"frequency_cm-1": 188, "symmetry": "Tu", "relative_intensity": 13, "raman_active": false, "kinetic_energy": "Ca 39%, Cu 34%, Ti 16%"}, {"frequency_cm-1": 249, "symmetry": "Tu", "relative_intensity": 62, "raman_active": false, "kinetic_energy": "O 68%, Cu 24%"}, {"frequency_cm-1": 289, "symmetry": "Tg", "relative_intensity": null, "raman_active": true, "kinetic_energy": "O 100%"}, {"frequency_cm-1": 297, "symmetry": "Eg", "relative_intensity": null, "raman_active": true, "kinetic_energy": "O 100%"}, {"frequency_cm-1": 308, "symmetry": "Tu", "relative_intensity": 7, "raman_active": false, "kinetic_energy": "O 72%, Cu 16%"}, {"frequency_cm-1": 375, "symmetry": "Tu", "relative_intensity": 24, "raman_active": false, "kinetic_energy": "O 39%, Ti 37%, Cu 22%"}, {"frequency_cm-1": 406, "symmetry": "Tg", "relative_intensity": null, "raman_active": true, "kinetic_energy": "O 100%", "motion": "stretches Cu–O"}, {"frequency_cm-1": 407, "symmetry": "Tu", "relative_intensity": 29, "raman_active": false, "kinetic_energy": "Ti 57%, O 27%, Cu 16%"}, {"frequency_cm-1": 408, "symmetry": "Au", "relative_intensity": null, "raman_active": false, "kinetic_energy": "O 100%", "motion": "stretches Ti–O"}, {"frequency_cm-1": 432, "symmetry": "Eu", "relative_intensity": null, "raman_active": false, "kinetic_energy": "O 100%", "motion": "stretches Ti–O"}, {"frequency_cm-1": 448, "symmetry": "Ag", "relative_intensity": null, "raman_active": true, "kinetic_energy": "O 100%"}, {"frequency_cm-1": 461, "symmetry": "Tu", "relative_intensity": 0, "raman_active": false, "kinetic_energy": "O 70%, Ti 26%", "motion": "stretches Ti–O and Cu–O"}, {"frequency_cm-1": 492, "symmetry": "Tu", "relative_intensity": 15, "raman_active": false, "kinetic_energy": "O 54%, Ti 35%"}, {"frequency_cm-1": 507, "symmetry": "Tg", "relative_intensity": null, "raman_active": true, "kinetic_energy": "O 100%", "motion": "stretches Ti–O"}, {"frequency_cm-1": 509, "symmetry": "Ag", "relative_intensity": null, "raman_active": true, "kinetic_energy": "O 100%", "motion": "stretches Cu–O"}, {"frequency_cm-1": 535, "symmetry": "Tu", "relative_intensity": 6, "raman_active": false, "kinetic_energy": "O 94%", "motion": "stretches Cu–O and Ti–O"}, {"frequency_cm-1": 569, "symmetry": "Eg", "relative_intensity": null, "raman_active": true, "kinetic_energy": "O 100%", "motion": "stretches Cu–O"}, {"frequency_cm-1": 731, "symmetry": "Tg", "relative_intensity": null, "raman_active": true, "kinetic_energy": "O 100%", "motion": "stretches Ti–O"}]}, "measured": ["The measured highest Raman-active phonon that isn't an LO mode is 761 cm⁻¹, at room temperature, by Raman scattering, on a polycrystal (Valim et al., Physical Review B, 2004).", "A measured frequency includes anharmonicity, which a harmonic one leaves out, and a mode that the measurement doesn't see can lie higher."], "ground_state": {"method": "r²SCAN", "program": "dft", "energy_above_hull_meV_per_atom": 11, "magnetic_order": "antiferromagnetic"}, "notes_on_the_results": {"notes": ["The measured lines, matched by symmetry and order, are as quoted by He et al. (arXiv:cond-mat/0110166; at 300 K) and as quoted by He et al. (arXiv:cond-mat/0110166).", "The Born charges, as means over directions and each element's atoms, are 2.44 for Ca, 1.98 for Cu, 6.88 for Ti and −2.99 for O. A flat surface's strongest phonon polariton, at which the permittivity is −1, lies at 735 cm⁻¹.", "The remaining notes are on the crystal's structure and ground state.", "Without a U, the gap in r²SCAN of a compound with moments on an open d shell can be several times too narrow."]}, "run_times": {"this_property": ["r²SCAN finite-difference Γ-point phonons with their ground state, 2 runs (40 atoms, spin-polarised): 10 min (54 k-points) and 44 min (250 k-points) on 16 vCPUs (AMD EPYC).", "r²SCAN single point with Berry-phase polarisation, 9 runs (40 atoms, 5×5×5 k-mesh, spin-polarised): 1.9 to 11 min each on 16 vCPUs (AMD EPYC), summing to 52 min.", "HSE06 single point (40 atoms, 3×3×3 k-mesh, spin-polarised): 74 s on 16 vCPUs (AMD EPYC).", "HSE06 DFPT permittivity and Born charges with their ground state (40 atoms, 3×3×3 k-mesh, spin-polarised): 9.7 min on 32 vCPUs (AMD EPYC).", "Together these used 34 vCPU-hours."]}}